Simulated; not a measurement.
{"formula": "C10H18Cl2CoN6", "space_group": "P-1", "property": "electric field gradients and quadrupole couplings", "method": {"name": "r²SCAN+rVV10", "program": "dft", "known_error": "In our tests on 74 crystals, none a known magnet or with a U, 83 quadrupole couplings lay typically 10% from the measured ones, but small ones can be far off, and in four salts with nearly degenerate d orbitals Fe's Mössbauer splittings were mostly 1.6 to 3 times too large."}, "notes": ["The gradients are for atoms at rest. Vzz is the tensor's principal value of largest size. A coupling is the size of eQVzz/h, for the isotope's tabulated quadrupole moment Q (Stone, IAEA, INDC(NDS)-0833, 2021). A site's number counts its element's sites in the structure's order.", "The gradients are those of the magnetic state, whose order, uneven filling of the orbitals or slight distortion can give a site a gradient or an asymmetry that the structure's symmetry forbids. Where it makes a site's atoms differ, the largest is given. An NQR line leaves out the hyperfine field of that order, which would split it.", "Our tests had no ²H, and no ¹⁴N in a molecule. Where water or a CH₃, NH₃ or NH₄ group turns, a measured coupling is an average, and can be far smaller.", "The remaining notes are on the crystal's structure and ground state.", "Without a U, the gap in r²SCAN+rVV10 of a compound with moments on an open d shell can be several times too narrow.", "r²SCAN+rVV10 can choose the wrong magnetic order, or give one to a crystal that really has none."], "caution": "Some of these results are doubtful; see the notes after them.", "values": {"sites": {"Co": {"Vzz_1e21_V_per_m2": -5.59, "asymmetry": 0.17, "isotope": "59Co", "quadrupole_coupling_size_MHz": 56.7, "highest_NQR_line_MHz": 12.1}, "C1": {"Vzz_1e21_V_per_m2": -1.77, "asymmetry": 0.47}, "C2": {"Vzz_1e21_V_per_m2": 0.95, "asymmetry": 0.4}, "C3": {"Vzz_1e21_V_per_m2": 1.42, "asymmetry": 0.94}, "C4": {"Vzz_1e21_V_per_m2": 0.97, "asymmetry": 0.21}, "C5": {"Vzz_1e21_V_per_m2": -1.8, "asymmetry": 0.34}, "C6": {"Vzz_1e21_V_per_m2": -1.96, "asymmetry": 0.06}, "C7": {"Vzz_1e21_V_per_m2": -2.0, "asymmetry": 0.25}, "C8": {"Vzz_1e21_V_per_m2": -1.49, "asymmetry": 0.56}, "C9": {"Vzz_1e21_V_per_m2": 0.97, "asymmetry": 0.35}, "C10": {"Vzz_1e21_V_per_m2": 1.11, "asymmetry": 0.39}, "N1": {"Vzz_1e21_V_per_m2": -8.43, "asymmetry": 0.29, "isotope": "14N", "quadrupole_coupling_size_MHz": 4.17, "highest_NQR_line_MHz": 3.42}, "N2": {"Vzz_1e21_V_per_m2": 7.72, "asymmetry": 0.17, "isotope": "14N", "quadrupole_coupling_size_MHz": 3.82, "highest_NQR_line_MHz": 3.02}, "N3": {"Vzz_1e21_V_per_m2": 7.48, "asymmetry": 0.24, "isotope": "14N", "quadrupole_coupling_size_MHz": 3.7, "highest_NQR_line_MHz": 2.99}, "N4": {"Vzz_1e21_V_per_m2": 6.44, "asymmetry": 0.94, "isotope": "14N", "quadrupole_coupling_size_MHz": 3.18, "highest_NQR_line_MHz": 3.14}, "N5": {"Vzz_1e21_V_per_m2": 6.48, "asymmetry": 0.82, "isotope": "14N", "quadrupole_coupling_size_MHz": 3.2, "highest_NQR_line_MHz": 3.06}, "N6": {"Vzz_1e21_V_per_m2": -8.09, "asymmetry": 0.36, "isotope": "14N", "quadrupole_coupling_size_MHz": 4.0, "highest_NQR_line_MHz": 3.36}, "H1": {"Vzz_1e21_V_per_m2": 2.77, "asymmetry": 0.04, "isotope": "2H", "quadrupole_coupling_size_MHz": 0.191, "highest_NQR_line_MHz": 0.145}, "H2": {"Vzz_1e21_V_per_m2": 3.56, "asymmetry": 0.15, "isotope": "2H", "quadrupole_coupling_size_MHz": 0.246, "highest_NQR_line_MHz": 0.194}, "H3": {"Vzz_1e21_V_per_m2": 3.29, "asymmetry": 0.15, "isotope": "2H", "quadrupole_coupling_size_MHz": 0.228, "highest_NQR_line_MHz": 0.179}, "H4": {"Vzz_1e21_V_per_m2": 2.26, "asymmetry": 0.24, "isotope": "2H", "quadrupole_coupling_size_MHz": 0.156, "highest_NQR_line_MHz": 0.127}, "H5": {"Vzz_1e21_V_per_m2": 2.81, "asymmetry": 0.04, "isotope": "2H", "quadrupole_coupling_size_MHz": 0.194, "highest_NQR_line_MHz": 0.148}, "H6": {"Vzz_1e21_V_per_m2": 2.82, "asymmetry": 0.05, "isotope": "2H", "quadrupole_coupling_size_MHz": 0.195, "highest_NQR_line_MHz": 0.148}, "H7": {"Vzz_1e21_V_per_m2": 2.68, "asymmetry": 0.03, "isotope": "2H", "quadrupole_coupling_size_MHz": 0.185, "highest_NQR_line_MHz": 0.141}, "H8": {"Vzz_1e21_V_per_m2": 2.79, "asymmetry": 0.05, "isotope": "2H", "quadrupole_coupling_size_MHz": 0.193, "highest_NQR_line_MHz": 0.147}, "H9": {"Vzz_1e21_V_per_m2": 2.76, "asymmetry": 0.04, "isotope": "2H", "quadrupole_coupling_size_MHz": 0.191, "highest_NQR_line_MHz": 0.145}, "H10": {"Vzz_1e21_V_per_m2": 2.75, "asymmetry": 0.04, "isotope": "2H", "quadrupole_coupling_size_MHz": 0.19, "highest_NQR_line_MHz": 0.145}, "H11": {"Vzz_1e21_V_per_m2": 1.98, "asymmetry": 0.28, "isotope": "2H", "quadrupole_coupling_size_MHz": 0.137, "highest_NQR_line_MHz": 0.112}, "H12": {"Vzz_1e21_V_per_m2": 2.73, "asymmetry": 0.03, "isotope": "2H", "quadrupole_coupling_size_MHz": 0.188, "highest_NQR_line_MHz": 0.143}, "H13": {"Vzz_1e21_V_per_m2": 3.49, "asymmetry": 0.14, "isotope": "2H", "quadrupole_coupling_size_MHz": 0.241, "highest_NQR_line_MHz": 0.189}, "H14": {"Vzz_1e21_V_per_m2": 2.71, "asymmetry": 0.03, "isotope": "2H", "quadrupole_coupling_size_MHz": 0.187, "highest_NQR_line_MHz": 0.142}, "H15": {"Vzz_1e21_V_per_m2": 3.38, "asymmetry": 0.15, "isotope": "2H", "quadrupole_coupling_size_MHz": 0.233, "highest_NQR_line_MHz": 0.184}, "H16": {"Vzz_1e21_V_per_m2": 2.79, "asymmetry": 0.03, "isotope": "2H", "quadrupole_coupling_size_MHz": 0.193, "highest_NQR_line_MHz": 0.146}, "H17": {"Vzz_1e21_V_per_m2": 2.76, "asymmetry": 0.05, "isotope": "2H", "quadrupole_coupling_size_MHz": 0.191, "highest_NQR_line_MHz": 0.146}, "H18": {"Vzz_1e21_V_per_m2": 2.78, "asymmetry": 0.04, "isotope": "2H", "quadrupole_coupling_size_MHz": 0.192, "highest_NQR_line_MHz": 0.146}, "Cl1": {"Vzz_1e21_V_per_m2": 7.99, "asymmetry": 0.19, "Vzz_axis": "towards a neighbouring Co", "isotope": "35Cl", "quadrupole_coupling_size_MHz": 15.8, "highest_NQR_line_MHz": 7.94}, "Cl2": {"Vzz_1e21_V_per_m2": 9.76, "asymmetry": 0.13, "Vzz_axis": "towards a neighbouring Co", "isotope": "35Cl", "quadrupole_coupling_size_MHz": 19.3, "highest_NQR_line_MHz": 9.67}}}, "structure": {"cell": {"a": 9.063, "b": 8.938, "c": 9.884, "alpha": 93.9, "beta": 105.96, "gamma": 108.68}, "sites": [["Co", "2i", 0.1436, 0.2677, 0.3418], ["C", "2i", 0.0436, 0.9367, 0.1595], ["C", "2i", 0.1197, 0.7739, 0.4507], ["C", "2i", 0.1281, 0.8415, 0.1237], ["C", "2i", 0.1359, 0.1067, 0.8694], ["C", "2i", 0.1614, 0.7201, 0.5903], ["C", "2i", 0.2794, 0.6322, 0.7821], ["C", "2i", 0.2941, 0.9349, 0.1761], ["C", "2i", 0.2915, 0.6681, 0.6501], ["C", "2i", 0.3843, 0.5723, 0.891], ["C", "2i", 0.4419, 0.9003, 0.1695], ["N", "2i", 0.0611, 0.6819, 0.0503], ["N", "2i", 0.0733, 0.7146, 0.6812], ["N", "2i", 0.1527, 0.0804, 0.2309], ["N", "2i", 0.1462, 0.6598, 0.7957], ["N", "2i", 0.3031, 0.0767, 0.2401], ["N", "2i", 0.4197, 0.6649, 0.5974], ["H", "2i", 0.023, 0.6772, 0.3688], ["H", "2i", 0.0634, 0.3575, 0.9852], ["H", "2i", 0.0981, 0.6073, 0.1145], ["H", "2i", 0.1094, 0.6605, 0.8869], ["H", "2i", 0.1662, 0, 0.8511], ["H", "2i", 0.2274, 0.8125, 0.4148], ["H", "2i", 0.1792, 0.1873, 0.7988], ["H", "2i", 0.0768, 0.8742, 0.4581], ["H", "2i", 0.2026, 0.166, 0.9801], ["H", "2i", 0.3414, 0.5546, 0.9836], ["H", "2i", 0.4079, 0.1731, 0.3035], ["H", "2i", 0.3867, 0.4588, 0.8446], ["H", "2i", 0.3904, 0.6615, 0.4901], ["H", "2i", 0.452, 0.7976, 0.2203], ["H", "2i", 0.4491, 0.5658, 0.617], ["H", "2i", 0.437, 0.8725, 0.0584], ["H", "2i", 0.4466, -0.0032, 0.7767], ["H", "2i", 0.5113, 0.656, 0.928], ["Cl", "2i", 0.2699, 0.4788, 0.2468], ["Cl", "2i", 0.2783, 0.261, 0.5653]], "relaxed_in": "r²SCAN+rVV10", "starting_structure": "a measured one from the Crystallography Open Database"}, "ground_state": {"method": "r²SCAN+rVV10", "program": "dft", "energy_above_hull_meV_per_atom": 156, "magnetic_order": "antiferromagnetic"}, "notes_on_the_results": {"notes": ["By Löwdin's projections, Cl1's p orbital along the axis of Vzz holds 1.80 electrons, and the two across it 1.93 each on average; Cl2's p orbital along the axis of Vzz holds 1.78 electrons, and the two across it 1.94 each on average. These counts move charge from anions to cations, so they compare only between sites with like neighbours, and to about 0.03 electron. In our tests an imbalance of under 0.2 electron followed the gradient poorly.", "Where the asymmetry is near 1, Vzz's sign and axis say little.", "The remaining notes are on the crystal's structure and ground state.", "Its volume ends 6% smaller than in the measured structure from which it began. The calculation leaves out thermal and zero-point expansion."]}, "run_times": {"this_property": ["r²SCAN+rVV10 single point with electric field gradients (74 atoms, 60 k-points, spin-polarised): 5.7 min on 16 vCPUs (Intel Xeon).", "r²SCAN+rVV10 single point (74 atoms, 60 k-points, spin-polarised): 5.5 min on 16 vCPUs (Intel Xeon).", "Together these used 3.0 vCPU-hours."]}}